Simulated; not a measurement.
{"formula": "La4PdAg", "space_group": "P4/mcc", "property": "Bader charges", "method": {"name": "r²SCAN, with Bader's analysis of the density", "program": "our DFT code", "known_error": "In our tests on over 100 crystals, our DFT code's and VASP's mean charges of an element differed by 0.01 e in the median, and by about 0.3 e at most, in perchlorates, where our DFT code's match a calculation with all the electrons."}, "notes": ["A Bader charge is not an oxidation state: in a salt it's usually smaller, and in an alloy it also counts how the atoms share the space.", "Our own script averages the atoms' charges, and gives any maximum of the density on a bond between two like atoms of a non-metal or metalloid to those atoms.", "Electrons between the atoms, as in an electride, count as an atom's unless the density has a maximum there."], "caution": "The crystal's structure or ground state is in some doubt; see the notes after the results.", "values": {"mean_charges_e": {"La": 0.7, "Pd": -1.54, "Ag": -1.27}, "mean_basin_volumes_Å3": {"La": 31.3, "Pd": 28.1, "Ag": 30.1}}, "structure": {"cell": {"a": 7.481, "c": 6.554}, "sites": [["La", "8m", 0.1665, 0.318, 0], ["Pd", "2a", 0, 0, 0.25], ["Ag", "2c", 0.5, 0.5, 0.25]], "relaxed_in": "r²SCAN", "starting_structure": "a calculated one from the Alexandria database"}, "ground_state": {"method": "r²SCAN", "program": "our DFT code", "energy_above_hull_meV_per_atom": 40, "magnetic_order": "antiferromagnetic"}, "notes_on_the_results": {"notes": ["The remaining notes are on the crystal's structure and ground state.", "DFT often gives a metal weak moments that the real one lacks, so this one's may not be real."]}, "run_times": {"this_property": ["Our DFT code, r²SCAN single point with Bader charges, 2 runs (12 atoms, 250 k-points, spin-polarised): 87 to 89 s each on 16 vCPUs (AMD EPYC)."]}}